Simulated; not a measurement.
{"formula": "Cu2O", "space_group": "Pn-3m", "property": "a dopant's or impurity's charge states, levels and formation energy", "of": {"defect": "interstitial K"}, "series": ["Guests between the atoms in Cu2O (Pn-3m)", "K between the atoms in different crystals"], "results": {"r²SCAN": {"method": {"name": "r²SCAN supercell at one k-point, searched from several starting structures in PBEsol, corrected for its size, and set against HSE06's band edges", "program": "VASP 6.6.1 for the supercells and the alignment of the band edges, and our DFT code for the host's permittivities, gap in HSE06 and competing phases, with our own scripts for the search, the relaxations and the size correction", "known_error": "As it's run here, against 10 measured levels of interstitials (all in Si or Ge), this method was 0.08 eV off on average, or 7% of the gap (18% at worst), where guessing mid-gap is 27% off. Any that it didn't find in the gap (2) count as at its edge. That passed our mark. The tests of the method as it's run here weren't blind: the calculation, and our rules for which values count, were refined after results on those cases had been seen, though nothing was fitted to them. Formation energies were checked only for 8 interstitial 3d metals in Si, and were 0.43 eV (16%) from measured ones on average, and mostly too low.", "formation_energies": "They are VASP's, and aren't shifted to our DFT code's, since no repeat in that code gave one. Only one of the host's elements is set by our DFT code's formation energy of the host. VASP's PAW files here are lighter, and on 247 binary compounds such files' formation energies differed from our DFT code's by 2% on average, but by up to 0.6 eV an ion in oxides."}, "values": {"stable_charges": null, "transition_levels": null, "formation_energy_with_fermi_level_at_valence_band_top_eV": null, "formation_energy_with_fermi_level_in_mid_gap_eV": null}}, "HSE06": {"method": {"name": "HSE06 supercell at one k-point, with the atoms relaxed from where r²SCAN left them after a search in PBEsol, and corrected for its size", "program": "Our DFT code, after the semilocal runs in VASP 6.6.1, with our own scripts for the search, the relaxations and the size correction", "known_error": "As it's run here, against 9 measured levels of interstitials (all in Si or Ge), this method was 0.13 eV off on average, or 12% of the gap (28% at worst), where guessing mid-gap is 26% off. Any that it didn't find in the gap (2) count as at its edge. That missed our pass mark, since it lacked over a fifth of the levels. It gave no value for 1 more. The tests of the method as it's run here weren't blind: the calculation, and our rules for which values count, were refined after results on those cases had been seen, though nothing was fitted to them."}, "values": {"stable_charges": null, "transition_levels": null}}, "DD-RSH-CAM": {"method": {"name": "DD-RSH-CAM supercell at one k-point, with the atoms relaxed from where r²SCAN left them after a search in PBEsol, and corrected for its size", "program": "Our DFT code, after the semilocal runs in VASP 6.6.1, with our own scripts for the search, the relaxations and the size correction", "known_error": "As it's run here, against 9 measured levels of interstitials (all in Si or Ge), this method was 0.23 eV off on average, or 20% of the gap (54% at worst), and mostly too high, where guessing mid-gap is 26% off. Any that it didn't find in the gap (2) count as at its edge. That missed our pass mark, since it lacked over a fifth of the levels. It gave no value for 1 more. The tests of the method as it's run here weren't blind: the calculation, and our rules for which values count, were refined after results on those cases had been seen, though nothing was fitted to them."}, "values": {"stable_charges": null, "transition_levels": null}}}, "agreement": "No functional gave this defect settled charges or levels, so there are none to compare.", "explaining_quantities": {"about": "These are for the first supercell, and the charges that came out stable, except those whose energy is only an estimate. Each functional relaxes from the last one's structure, and stops once it's predicted to gain under 8 meV more (16 in r²SCAN, after its first step), so distances may be a few hundredths of an Å off its own minimum, or still the last one's. One k-point can split bonds that should be equal, by as much as 6% for a soft centre in a narrow gap, and so a splitting of that size doesn't show a real distortion. A guest's move off its site may be false too. Orbitals are Kohn–Sham ones at the supercell's one k-point, which misses the band edges, and count from that functional's own valence-band top with no correction for the cell's charge, so they aren't transition levels. The nearest atoms needn't all be bonded.", "host_band_edges_on_r²SCAN's_structure_with_the_mean_potentials_aligned": {"r²SCAN": {"valence_band_top_eV": 0.0, "conduction_band_bottom_eV": 0.79}, "HSE06": {"valence_band_top_eV": -0.82, "conduction_band_bottom_eV": 1.21}}, "r²SCAN": {"moments_and_shares": "within VASP's atomic spheres", "by_charge": {"+1": {"is_settled": false, "nearest_atoms_Å": {"O": [2.43, 2.49, 2.59, 2.81, 2.99], "Cu": [2.88, 2.9, 2.96, 2.96]}, "largest_move_of_a_host_atom_Å": 2.16, "the_cell's_moment_μB": 0, "highest_filled_orbital": {"eV": -0.15, "percent_on_the_guest": 0}, "lowest_empty_orbital": {"eV": 0.97, "percent_on_the_guest": 1}}}}, "HSE06": {"moments_and_shares": "Hirshfeld's and Voronoi's, in our DFT code", "by_charge": {"+1": {"is_settled": false, "nearest_atoms_Å": {"O": [2.4, 2.53, 2.68, 2.87], "Cu": [2.77, 2.8, 2.86, 2.9]}, "largest_move_of_a_host_atom_Å": 2.09, "the_cell's_moment_μB": 0, "highest_filled_orbital": {"eV": -0.11, "percent_on_the_guest": 0}, "lowest_empty_orbital": {"eV": 2.25, "percent_on_the_guest": 1}}}}, "DD-RSH-CAM": {"moments_and_shares": "Hirshfeld's and Voronoi's, in our DFT code", "by_charge": {"+1": {"is_settled": false, "nearest_atoms_Å": {"O": [2.38, 2.52, 2.71, 2.88], "Cu": [2.74, 2.77, 2.79, 2.89]}, "largest_move_of_a_host_atom_Å": 2.03, "the_cell's_moment_μB": 0, "highest_filled_orbital": {"eV": -0.04, "percent_on_the_guest": 0}, "lowest_empty_orbital": {"eV": 2.66, "percent_on_the_guest": 1}}}}}, "structure": {"host": {"relaxed_in": "r²SCAN", "relaxed_by": "our DFT code", "origin_choice": 2, "cell": {"a": 4.247}, "sites": [["Cu", "4b", 0, 0, 0], ["O", "2a", 0.25, 0.25, 0.25]], "starting_structure": "a measured one from the Crystallography Open Database"}, "defect_in_r²SCAN": {"supercell_vectors_Å": [[0.0, -4.247, -8.493], [-8.493, 0.0, 4.247], [-4.247, 8.493, 0.0]], "the_16_nearest_atoms_from_the_guest_by_charge_Å": {"+1, not settled": [["O", -0.3, 1.65, 1.76], ["O", 2.19, -0.97, -0.69], ["O", -2.43, -0.71, -0.54], ["O", -0.32, 1.28, -2.48], ["Cu", -1.98, 0.41, -2.04], ["Cu", -1.86, -2.16, 0.54], ["Cu", 1.15, -2.09, -1.75], ["Cu", 2.9, 0.2, 0.57], ["O", -0.25, -2.6, 1.45], ["Cu", -1.48, 2.61, 0.77], ["Cu", -1.41, 0.64, 2.78], ["Cu", 0.77, 2.61, -1.77], ["Cu", 0.79, -1.81, 2.76], ["Cu", 3.02, 0.18, -1.89], ["Cu", -3.54, 0.39, 0.41], ["Cu", 0.78, 0.34, -3.61]]}}}, "notes": {"on all the methods": ["Charges from +1 to −1 were calculated, in a supercell of 54 atoms whose images lie 9.5 Å apart. There, at one mean-value k-point, away from Γ, VASP relaxed seven defect structures with PBEsol, and then, with r²SCAN, the best at each charge that the defect held. A relaxation stops, often at its first step in the second functional, once it is predicted to gain under 4 meV more in the first or 8 meV in the second (16 after its first step), and that gain is counted. One that runs out of steps may have up to 50 meV left. The size correction (after Kumagai and Oba) uses a static permittivity of 9.2.", "At a charge of −1 at least one starting structure didn't settle, or moved atoms too far out for this cell, and is left out.", "Only its likeliest places were calculated, so a lower one may have been missed.", "A guest that takes a host atom's site, and leaves that atom between the others, can count as this defect too, but the search often misses such forms. The values aren't compared with those of the two as separate defects, which may cost less.", "At a charge of +1 it has pushed one Cu so far that it may have taken that atom's site, and left that atom as the interstitial. The two may then cost less apart.", "Only the nearest neighbours are listed, so longer bonds may be left out.", "Every value leaves out spin–orbit coupling, which in r²SCAN narrows the host's gap by 0.09 eV (11%).", "The host was relaxed with its symmetry kept. On a coarser k-mesh that both codes took, VASP's gap with the supercell's PAW files differs from our DFT code's in HSE06 by +0.007 eV (+0.4%), and in DD-RSH-CAM by +0.018 eV (+0.8%).", "DD-RSH-CAM's share of exact exchange comes from the electronic permittivity in r²SCAN, and wasn't made self-consistent. Fitted to the screening in the random-phase approximation on r²SCAN's bands, its inverse range is 1.37 Å⁻¹.", "The search can miss a lower structure. In the quickest 59 settled defects of a random sample, twelve further random starting structures at each charge that they held lowered the least energy at some Fermi level by over 0.1 eV in 8, in r²SCAN's first supercell, and by up to 1.3 eV (26% of that gap). This record's search had no such random structures.", "To scale any error here, 0.1 eV is 4.9% of this crystal's gap in HSE06. The tests and other runs of ours that the methods' notes cite mostly used earlier builds of the programs."], "on r²SCAN": ["The band edges are HSE06's, by our DFT code, 2.0 eV apart, with the top placed by VASP. Aligned by the mean electrostatic potential, HSE06's valence-band top lies 0.82 eV below r²SCAN's, and its conduction-band bottom 0.42 eV above r²SCAN's, whose gap is 0.79 eV with the supercell's settings. Unless it is said below, a deep level stays put while those edges move, so its depth changes by that edge's shift.", "The defect's levels aren't settled, since at a charge of −1 a rearrangement reached the far half of the cell. Started from the same rearrangement, the perfect supercell gains nothing that matters in PBEsol, so the rearrangement is the defect's own, and reaches too far for this cell.", "The study goes on without counting those runs of the defect, so none of the numbers below is settled. That leaves no calculated state at a charge of −1, though one there may be stable. It may lie far lower, so any formation energy below may be far too high, and any charge beyond those that were calculated is a guess. As the Fermi level rises through the gap, the defect's charge goes from +1 to 0. (+1/0) is shallow: no deeper state of its electron was found, and a hydrogen-like model with a calculated band mass of 0.92 free-electron masses binds it by roughly 0.15 eV.", "At a charge of +1, it has 4 O at 2.43 to 2.81 Å and 4 Cu at 2.88 to 2.96 Å, and one Cu atom has moved 2.2 Å away from it.", "Formation energy, not settled: 2.65 eV with the Fermi level in mid-gap (1.64 eV at the valence-band top and 3.52 eV at the conduction-band bottom), under the conditions of growth that favour the defect most, with a chemical potential, counted from the element at 0 K, of −1.73 eV for K, in equilibrium with solid CuO from the Materials Project and solid KCu₂O₂ (structure by analogy). These energies put the crystal 34 meV per atom above its competing phases of other formulas, so it is taken as level with them, which narrows the chemical potentials' range or fixes them.", "These further numbers aren't settled. A state at a charge of −1 isn't counted, since a rearrangement reached the far half of the cell. If it is counted, then by r²SCAN's own states, at +1 and −1, (+1/−1) lies 0.17 eV below the conduction-band bottom. A carrier in a wide orbital is counted from its band edge there, and moves with it from r²SCAN to HSE06. The energy of so spread an electron depends on the cell. At its one k-point, the perfect crystal's lowest empty level lies 0.35 eV above the conduction-band bottom.", "The chemical potentials rest on energies at 0 K in r²SCAN, by our DFT code, of the elements, the host and any competing phases, each relaxed within its symmetry and searched for lower magnetic states in small cells. Those phases were picked from lists of known and predicted crystals by earlier calculations and learned potentials' estimates, so one may have been missed. Unmeasured cells that seem to be only the host with a little of the guest weren't counted.", "The potentials depend on a compound of which our lists have no measured structure. If it isn't really so stable, the defect would usually cost less."], "on HSE06": ["The defect's levels aren't settled, since at a charge of −1 a rearrangement reached the far half of the cell. Started from the same rearrangement, the perfect supercell gains nothing that matters in PBEsol, so the rearrangement is the defect's own, and reaches too far for this cell. The study goes on without counting those runs of the defect, so none of the numbers below is settled. That leaves no calculated state at a charge of −1, though one there may be stable. It may lie far lower, so any formation energy below may be far too high, and any charge beyond those that were calculated is a guess.", "Our DFT code then relaxed the perfect cell and three of the defect's structures in HSE06, on the same lattice. The perfect cell's atoms moved by up to 0.01 Å, which gained 0.01 eV, and the defect's structures were given the same moves beforehand. The valence-band top is the perfect cell's highest level, moved by HSE06's step from its k-point to the true top, and the gap of 2.0 eV is HSE06's by our DFT code.", "At each structure's end our DFT code searched for a lower electronic state, with the net spin free. The atoms were held in that search, so it can miss a state that is lower only once they have moved. For the states that count it found none more than 0.03 eV lower.", "As the Fermi level rises through the gap, the defect's charge goes from +1 to 0. (+1/0) is shallow: no deeper state of its electron was found, and a hydrogen-like model with a calculated band mass of 0.92 free-electron masses binds it by roughly 0.15 eV.", "Counting from the valence-band top, the study from r²SCAN's energies, in the same gap, has (+1/0) shallow, about 0.15 eV from the conduction-band bottom by a hydrogen-like model.", "At a charge of +1, it has 4 O at 2.40 to 2.87 Å and 4 Cu at 2.77 to 2.90 Å, and one Cu atom has moved 2.1 Å away from it.", "In HSE06 some of the charge is in a band at a charge of 0, so that state is left out.", "The defect's own relaxation in HSE06 gained 0.17 eV at +1.", "These further numbers aren't settled. A state at a charge of −1 isn't counted, since a rearrangement reached the far half of the cell before the hybrid's own relaxation. A state at a charge of 0 isn't counted, since some of the charge is in a band. If they are counted, then by HSE06's own states, at +1, 0 and −1, (+1/−1) lies 0.45 eV below the conduction-band bottom, and the metastable (+1/0) lies 0.16 eV below the conduction-band bottom. The energy of so spread an electron depends on the cell. At its one k-point, the perfect crystal's lowest empty level lies 0.37 eV above the conduction-band bottom, and the electron gains up to 0.19 eV by exchange with itself."], "on DD-RSH-CAM": ["The defect's levels aren't settled, since at a charge of −1 a rearrangement reached the far half of the cell. Started from the same rearrangement, the perfect supercell gains nothing that matters in PBEsol, so the rearrangement is the defect's own, and reaches too far for this cell. The study goes on without counting those runs of the defect, so none of the numbers below is settled. That leaves no calculated state at a charge of −1, though one there may be stable. It may lie far lower, so any formation energy below may be far too high, and any charge beyond those that were calculated is a guess.", "Our DFT code then relaxed the perfect cell and three of the defect's structures in DD-RSH-CAM, on the same lattice. The perfect cell's atoms moved by up to 0.01 Å, which gained 0.01 eV, and the defect's structures were given the same moves beforehand. The valence-band top is the perfect cell's highest level, moved by DD-RSH-CAM's step from its k-point to the true top, and the gap of 2.3 eV is DD-RSH-CAM's by our DFT code. DD-RSH-CAM's share of exact exchange falls from 100% at short range to 12% at long range, which is the inverse of the crystal's electronic permittivity, and is half way between at 0.3 Å. In our tests DD-RSH-CAM gives Cu₂O its measured gap, but makes those of CuCl, CuBr and CuI 0.5 to 0.8 eV too wide.", "At each structure's end our DFT code searched for a lower electronic state, with the net spin held, since that search didn't finish in the perfect cell. The atoms were held in that search, so it can miss a state that is lower only once they have moved. For the states that count it found none more than 0.03 eV lower.", "As the Fermi level rises through the gap, the defect's charge goes from +1 to 0. (+1/0) is shallow: no deeper state of its electron was found, and a hydrogen-like model with a calculated band mass of 0.92 free-electron masses binds it by roughly 0.15 eV.", "Counting from the valence-band top, the study from r²SCAN's energies, in HSE06's gap of 2.0 eV, has (+1/0) shallow, about 0.15 eV from the conduction-band bottom by a hydrogen-like model.", "At a charge of +1, it has 4 O at 2.38 to 2.88 Å and 4 Cu at 2.74 to 2.89 Å, and one Cu atom has moved 2.0 Å away from it.", "In DD-RSH-CAM some of the charge is in a band at a charge of 0, so that state is left out.", "The defect's own relaxation in DD-RSH-CAM gained 0.33 eV at +1.", "These further numbers aren't settled. A state at a charge of −1 isn't counted, since a rearrangement reached the far half of the cell before the hybrid's own relaxation. A state at a charge of 0 isn't counted, since some of the charge is in a band. If they are counted, then by DD-RSH-CAM's own states, at +1, 0 and −1, (+1/−1) lies 0.32 eV below the conduction-band bottom, and the metastable (+1/0) lies 0.26 eV below the conduction-band bottom. The energy of so spread an electron depends on the cell. At its one k-point, the perfect crystal's lowest empty level lies 0.43 eV above the conduction-band bottom, and the electron gains up to 0.25 eV by exchange with itself."]}, "run_times": ["HSE06 single point, with a search for lower states, in our DFT code (54 atoms): 329 s on 8 vCPUs (AMD EPYC).", "HSE06 relaxation, with a search for lower states, in our DFT code, 4 runs (54 to 55 atoms): 165 to 1,209 s each on 8 vCPUs (AMD EPYC, Intel Xeon).", "HSE06 band edges of the host in our DFT code (6 atoms): 7 s on 16 vCPUs (AMD EPYC).", "DD-RSH-CAM single point, with a search for lower states, in our DFT code (54 atoms): 2,139 s on 8 vCPUs (AMD EPYC).", "DD-RSH-CAM relaxation, with a search for lower states, in our DFT code, 5 runs (54 to 55 atoms): 234 to 3,537 s each on 8 vCPUs (AMD EPYC, Intel Xeon).", "DD-RSH-CAM band edges of the host in our DFT code (6 atoms): 8 s on 16 vCPUs (AMD EPYC)."]}